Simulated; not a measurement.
{"formula": "Cs2SO4", "space_group": "Pnma", "property": "the electronic and static permittivities, Born charges and optical vibrations at Γ", "method": {"name": "a repeat of the dielectric response, starting from the crystal as relaxed in r²SCAN", "program": "VASP 6.6.1", "run_in": "r²SCAN", "the_first_calculation_was_run_in": "r²SCAN", "as_run": ["VASP calculated the response to a field from finite fields, and the vibrations at Γ from displacements in r²SCAN, for the crystal as our DFT code relaxed it."], "by_quantity": ["birefringence: r²SCAN, of the electrons alone, at long wavelengths; in size", "refractive index: r²SCAN, of the electrons alone, at long wavelengths"], "the_first_calculation_in_general": "Perturbation theory gives the electronic permittivity and, except in most magnets, the Born charges. Where it can't take the ground state's functional, another stands in. Harmonic vibrations give the ions' part. Against measurements, r²SCAN's electronic permittivity was typically 5% off (HSE06's 2%), at worst 31% high or 66% low, and the top frequency 3%. Across 120 crystals, r²SCAN's static permittivity was typically 4% off below 20, and 21% above. Our DFT code gives the electrons' response and force constants. A repeat uses VASP. Our own scripts take slopes where runs give only forces or Berry phases, impose symmetry and sum rules, find the modes, and apply Gonze and Lee's formulas.", "caveats": ["VASP's response to a field is on a fixed k-mesh, and unlike our DFT code's has no test of its own error."]}, "notes": ["VASP calculated the response to a field from finite fields, and the vibrations at Γ from displacements in r²SCAN, for the crystal as our DFT code relaxed it.", "VASP's response to a field is on a fixed k-mesh, and unlike our DFT code's has no test of its own error. We set its finite fields up to 2.5 times as strong as those from which VASP warns of tunnelling."], "values": {"electronic_permittivity": 2.47, "static_permittivity": 6.6, "refractive_index": 1.571, "birefringence": 0.006, "lowest_optical_vibration_at_Γ_in_cm⁻¹": 41, "highest_vibration_at_Γ_without_the_longitudinal_shift_in_cm⁻¹": 1120, "highest_vibration_at_Γ_with_the_longitudinal_shift_in_cm⁻¹": 1138}, "structure": {"cell": {"a": 8.279, "b": 6.259, "c": 10.962}, "sites": [["Cs", "4c", 0.0121, 0.25, 0.1982], ["Cs", "4c", 0.3264, 0.25, 0.9086], ["S", "4c", 0.2587, 0.25, 0.5828], ["O", "4c", 0.2026, 0.25, 0.4536], ["O", "4c", 0.4376, 0.25, 0.5881], ["O", "8d", 0.1949, 0.056, 0.6448]], "relaxed_in": "r²SCAN", "starting_structure": "a measured one from the Crystallography Open Database"}, "notes_on_the_results": {"notes": ["Electronic permittivity ε∞, with the ions held: 2.46 along a, 2.48 along b and 2.47 along c, with a mean of 2.47. Well below the gap and above the vibrations, the mean gives a refractive index of 1.571, and the birefringence is 0.006.", "Born charges in e, as means over directions: Cs1 +1.40, Cs2 +1.35, S +3.28, O1 −1.52 (principal values −2.28, −1.17 and −1.12), O2 −1.46 (principal values −2.23, −1.09 and −1.04), O3 −1.52 (principal values −2.33, −1.14 and −1.10).", "Static permittivity, with the ions free and the cell held: 6.42 along a, 6.92 along b and 6.52 along c, with a mean of 6.62. Of the 4.15 that the ions add to the mean, 1.05 comes from the vibration at 107 cm⁻¹ (kinetic energy 49% O, 27% Cs and 24% S), 0.99 from that at 99 cm⁻¹ (56% O, 25% Cs and 19% S) and 0.84 from that at 90 cm⁻¹ (69% O, 18% Cs and 13% S). The polar vibrations' mean frequency, weighted by what each adds and taken over inverse squares, is 104 cm⁻¹. That leaves out those under 69 cm⁻¹, which together add only 0.10.", "Optical vibrations at Γ, without the longitudinal shift, run from 41 to 1120 cm⁻¹, and number 81. The lowest one's kinetic energy is 81% Cs and 15% O, and the highest one's 54% O and 46% S. With the field that a long polar wave brings, the highest frequency in any direction is 1138 cm⁻¹."]}, "run_times": {"this_calculation": ["VASP, r²SCAN finite-field permittivity and Born charges with their ground state (28 atoms, 18 k-points): 44 min on 16 vCPUs (AMD EPYC).", "VASP, r²SCAN forces in one displaced cell for Γ phonons, 26 runs (28 atoms, 24 k-points): 3.6 to 12 min each on 16 vCPUs, summing to 2.7 h.", "Together these used 55 vCPU-hours."]}}